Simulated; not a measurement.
{"formula": "Ba2PtZn", "space_group": "R3m", "property": "electric field gradients and quadrupole couplings", "method": {"name": "r²SCAN+rVV10", "program": "our DFT code", "known_error": "In our tests on 74 crystals, 83 quadrupole couplings of various elements lay typically 10% from the measured ones, and within 25% four times in five, though small ones can be far off."}, "notes": ["The gradients are for atoms at rest. Vzz is the tensor's principal value of largest size. A coupling is the size of eQVzz/h, for the isotope's tabulated quadrupole moment Q (Stone, IAEA, INDC(NDS)-0833, 2021). A site's number counts its element's sites in the structure's order. The gradients are calculated with harder PAW data than usual, which can change the gradients at elements other than Pt by about a tenth.", "Spin–orbit coupling is left out, which can move the gradients at and beside Pt. In our tests it moved some heavy elements' by next to nothing, and Bi's in Bi₂Se₃ by over half.", "The gradient at Pt is what is left of large parts that cancel. In our repeats of gradients over 0.3 × 10²¹ V/m² that passed our other checks, our DFT code's and VASP's sizes differed by over a quarter at 3 of 36 sites of Pd and 12 of 55 of Pt."], "caution": "Some of these results are doubtful; see the notes after them.", "values": {"sites": {"Ba1": {"Vzz_1e21_V_per_m2": -3.91, "asymmetry": 0.0, "isotope": "137Ba", "quadrupole_coupling_size_MHz": 22.3, "highest_NQR_line_MHz": 11.2}, "Ba2": {"Vzz_1e21_V_per_m2": -3.31, "asymmetry": 0.0, "isotope": "137Ba", "quadrupole_coupling_size_MHz": 18.9, "highest_NQR_line_MHz": 9.44}, "Zn": {"Vzz_1e21_V_per_m2": 9.33, "asymmetry": 0.0, "isotope": "67Zn", "quadrupole_coupling_size_MHz": 27.5, "highest_NQR_line_MHz": 8.26}}}, "structure": {"cell": {"a": 4.505, "c": 25.042}, "sites": [["Ba", "3a", 0, 0, 0], ["Ba", "3a", 0, 0, 0.1669], ["Pt", "3a", 0, 0, 0.4164], ["Zn", "3a", 0, 0, 0.7502]], "relaxed_in": "r²SCAN+rVV10", "starting_structure": "a calculated one from the Alexandria database"}, "ground_state": {"method": "r²SCAN+rVV10", "program": "our DFT code", "energy_above_hull_meV_per_atom": 0, "magnetic_order": "none"}, "notes_on_the_results": {"notes": ["By Löwdin's projections, Pt's d orbitals hold 9.26 electrons, and dxy + dx²−y² − (dxz + dyz)/2 − dz² is 0.00, with z along the axis of Vzz. These counts move charge from anions to cations, so they compare only between sites with like neighbours, and to about 0.03 electron. A positive imbalance makes Vzz more positive, but uneven p orbitals, which aren't counted, often outweigh it.", "At Ba1, Ba2 and Zn, a coarser mesh of k-points may change the gradient by up to a quarter, or by 0.04 × 10²¹ V/m² where it is small."]}, "run_times": {"this_property": ["Our DFT code, r²SCAN+rVV10 single point with electric field gradients, 2 runs (4 atoms, 800 eV cutoff): 50 s (2,916 k-points) and 98 s (8,000 k-points) on 16 vCPUs (AMD EPYC).", "Our DFT code, r²SCAN+rVV10 single point (4 atoms, 1,728 k-points): 64 s on 4 vCPUs (AMD EPYC).", "Together these used 44 vCPU-minutes."]}}